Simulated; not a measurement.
{"formula": "TiV2Se4", "space_group": "C2/m", "property": "a calculation that gave no result", "of": {"calculation": "the electrons' response", "settings": {"functional": "hse06"}}, "method": {"name": "the electrons' response in HSE06, for the crystal as relaxed in r²SCAN", "program": "dft"}, "notes": ["The remaining notes are on the crystal's structure and ground state.", "r²SCAN can choose the wrong magnetic order, or give one to a crystal that really has none."], "caution": "The crystal's structure or ground state is in some doubt; see the notes after the results.", "structure": {"cell": {"a": 13.368, "b": 3.697, "c": 6.417, "beta": 118.92}, "sites": [["Ti", "2a", 0, 0, 0], ["V", "4i", 0.2549, 0, 0.2817], ["Se", "4i", 0.117, 0, 0.4508], ["Se", "4i", 0.3694, 0, 0.0324]], "relaxed_in": "r²SCAN", "starting_structure": "a calculated one from the Alexandria database"}, "ground_state": {"method": "r²SCAN", "program": "dft", "energy_above_hull_meV_per_atom": 28, "magnetic_order": "antiferromagnetic"}, "notes_on_the_results": {"notes": ["It was stopped before it finished.", "The remaining notes are on the crystal's structure and ground state.", "Against the structure on which the magnetic orders were first compared, the lowest one's relaxation strains the crystal by up to 3.5% and shifts atoms by up to 0.12 Å.", "Calculated moments can open a gap as narrow as this crystal's in one that is really a metal, as r²SCAN's do in TaSe₂, though a real gap may also be wider."]}, "run_times": {"this_calculation": ["HSE06 single point (7 atoms, 60 k-points, spin-polarised): 35 s on 16 vCPUs (AMD EPYC).", "HSE06 DFPT permittivity and Born charges with their ground state, unfinished (7 atoms, 60 k-points, spin-polarised): 10 h on 32 vCPUs (AMD EPYC).", "Together these used 320 vCPU-hours."]}}